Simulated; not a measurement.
{"formula": "Sc5SiO5", "space_group": "C2/m", "property": "vacancy", "of": {"defect": "Si vacancy", "charge": 0}, "method": {"name": "r²SCAN supercell, relaxed in a fixed cell", "program": "dft", "known_error": "In 25 pure metals the vacancy's energy was 0.3 eV from the measured one on average and up to 1.1 eV off; no alloy or metallic compound was checked, and of magnetic compounds only two oxides, whose O vacancies were 0.3 and 0.9 eV too high."}, "caution": "The crystal's structure or ground state is in some doubt; see the notes after the results.", "structure": {"cell": {"a": 11.006, "b": 4.728, "c": 6.757, "beta": 116.22}, "sites": [["Sc", "2a", 0, 0, 0], ["Sc", "4i", 0.2799, 0, 0.6656], ["Sc", "4i", 0.3526, 0, 0.2025], ["Si", "2b", 0, 0.5, 0], ["O", "2d", 0, 0.5, 0.5], ["O", "4i", 0.1722, 0, 0.8433], ["O", "4i", 0.2025, 0, 0.3225]], "relaxed_in": "r²SCAN", "starting_structure": "a guess, made by putting other elements into a known structure and scaling its cell"}, "values": {"formation_energy_with_its_atom_put_in_its_element_eV": null, "element_as": null, "change_of_net_moment_muB": null}, "ground_state": {"method": "r²SCAN", "program": "dft", "energy_above_hull_meV_per_atom": 429, "magnetic_order": "none"}, "notes_on_the_results": {"notes": ["Its energy isn't settled. It moves atoms over 5.1 Å away by up to 0.6 Å, so the whole supercell is changing its structure. The crystal itself has a lower form, into which the defect lets it relax. With the atom put back, the supercell of 66 atoms relaxes to 8 meV per atom under the crystal, or 0.51 eV in all. There O has moved furthest, by 0.54 Å, and to within 0.1 Å the space group is C2/m. In a metal, so small a gain may come from the sampling of k-points. In a supercell of 66 atoms that repeats every 9.7 Å, the calculation gave −1.32 eV for the vacancy, against Si (space group Fd-3m). The vacancy is set against the supercell relaxed without it, which lies 0.51 eV under the undistorted crystal. A lone vacancy's energy in this crystal may be very different, so nothing here counts as a value. A learned potential (PET-OMat) finds the crystal itself ready to distort, as DFT does, so DFT started from the undistorted crystal. Other minima weren't looked for, and one may be lower.", "The remaining notes are on the crystal's structure and ground state.", "The crystal's relaxation moved far from the starting structure."]}, "run_times": {"this_property": ["The learned potential PET-OMat, relaxations of a supercell with a vacancy (65 atoms, 1 defect position): 1.8 min on 16 vCPUs (AMD EPYC).", "r²SCAN relaxation in a fixed cell, 2 runs (18 k-points): 5.2 min (66 atoms, 11 steps) and 5.5 min (65 atoms, 13 steps) on 16 vCPUs (AMD EPYC).", "r²SCAN single point, 5 runs: from 49 s (11 atoms, 960 k-points) to 3.4 min (66 atoms, 160 k-points) on 16 vCPUs, summing to 11 min.", "r²SCAN single point (11 atoms, 108 k-points): 11 s on 4 vCPUs (Intel Xeon).", "Together these used 6.3 vCPU-hours.", "Its runs, timed or not, include those on the perfect crystal, but not any shared ones behind its element's energy."]}}